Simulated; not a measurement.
{"series": "HI* + Br* → HBr* + I* on Mo(110)", "what_changes": "the layer that covers the face", "about": "These values are gathered from the members' own records, and the series may have further members that aren't given here. A pair of members is compared in the methods that have both. The methods disagree on it if two put it in opposite orders, each by more than any stated margin, and it's otherwise too close to tell if one is within that margin. Signs are counted likewise. A percentage is null where the mean size is within the margin. Agreement between methods doesn't show that they're right.", "quantities": [{"quantity": "the top above the reactants, in eV", "methods_and_checks": ["Plane-wave PAW DFT. rev-vdW-DF2 made the structures and vibrations, from starts that learned potentials proposed, and r²SCAN+rVV10, optB88-vdW and RPBE are single points on those structures. optB88-vdW is close kin to rev-vdW-DF2, so their agreement shows little. RPBE has no dispersion, so it binds large fragments too weakly, to the slab and to each other. A star marks what is adsorbed. Energies are electronic, with no zero-point energy unless they say so. PET-MAD ran with D3 dispersion. A covered cell keeps its whole layer, and no barrier to getting through that is counted. Against 15 barriers of small molecules on Ru, Rh, Ir and NiAl, derived from measurements (three are those of functionals that match molecular beams, one of them RPBE), the mean absolute error was 0.41 eV (46% of the mean size) in rev-vdW-DF2, 0.50 (55%) in r²SCAN+rVV10, 0.35 (39%) in optB88-vdW and 0.16 (18%) in RPBE. On average rev-vdW-DF2 put the 7 from the gas 0.56 eV (77%) too low, the 5 splittings on the surface 0.29 eV (31%) too low and the 3 recombinations 0.28 eV (22%) too high. In rev-vdW-DF2, 29 differences between them of over 0.2 eV (0.87 on average) were 58% off, and 86% had the right sign. So rev-vdW-DF2 missed our pass mark (0.2 eV and 25%, with differences under 50% off and 85% right in sign). RPBE met it. Trends between faces are barely tested. No measured case had a halogen, a precursor or a large ligand, or was on Mo or a silicide. That check is of clean faces. Among spectators only two values were checked, water's binding among O on Ru and CO's barrier to burning among O on Rh (with 0.44 of a layer, against the measured 0.5), and the mean absolute error was 0.18 eV (20% of the mean size) in rev-vdW-DF2, 0.33 (37%) in r²SCAN+rVV10, 0.18 (21%) in optB88-vdW and 0.27 (30%) in RPBE. These are too few for a pass."], "members": [{"member": "none", "rev-vdW-DF2": 0.19, "r²SCAN+rVV10": 0.21, "optB88-vdW": 0.21, "RPBE": 0.24}, {"member": "I*, 7 in the cell, or 6.2 a nm²", "note": "On the lowest proposed path DFT couldn't converge this step's saddle, so the barrier is only an estimate, which may be too high or too low. Its own record lists doubts.", "rev-vdW-DF2": 1.64, "r²SCAN+rVV10": 1.71, "optB88-vdW": 1.65, "RPBE": 1.59}], "agreement": {"margin": 0.05, "all methods but RPBE": {"on_each_member's_sign": {"agree": 2, "disagree": 0}, "on_each_pair's_order": {"agree": 1, "disagree": 0}}, "all methods": {"on_each_member's_sign": {"agree": 2, "disagree": 0}, "on_each_pair's_order": {"agree": 1, "disagree": 0}}, "r²SCAN+rVV10 against rev-vdW-DF2": {"on_each_member's_sign": {"agree": 2, "disagree": 0}, "on_each_pair's_order": {"agree": 1, "disagree": 0}, "mean_difference": 0.045, "mean_absolute_difference_as_percent_of_the_mean_size": 4.9, "mean_absolute_difference_in_changes_between_members_as_percent_of_their_mean_size": 3.4}, "optB88-vdW against rev-vdW-DF2": {"on_each_member's_sign": {"agree": 2, "disagree": 0}, "on_each_pair's_order": {"agree": 1, "disagree": 0}, "mean_difference": 0.015, "mean_absolute_difference_as_percent_of_the_mean_size": 1.6, "mean_absolute_difference_in_changes_between_members_as_percent_of_their_mean_size": 0.7}, "RPBE against rev-vdW-DF2": {"on_each_member's_sign": {"agree": 2, "disagree": 0}, "on_each_pair's_order": {"agree": 1, "disagree": 0}, "mean_difference": 0.0, "mean_absolute_difference_as_percent_of_the_mean_size": 5.5, "mean_absolute_difference_in_changes_between_members_as_percent_of_their_mean_size": 6.9}}}]}